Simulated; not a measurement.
{"formula": "BiSb3Te6", "space_group": "R-3m", "property": "spin–orbit splittings at the band edges", "method": {"name": "r²SCAN with spin–orbit coupling", "program": "dft", "known_error": "In our tests on 11 semiconductors with no atom heavier than tellurium, r²SCAN's split-off energies were typically 5% under the measured ones (in Carrier and Wei, arXiv:cond-mat/0403409), while its gaps are usually too narrow, and its spin splittings have had only one test against measurement (Sakano et al., arXiv:1205.3005)."}, "notes": ["The bands, and so the gap, were made self-consistent with spin–orbit coupling, with no atom moved.", "The crystal has an inversion, which with time reversal keeps every level twofold, so no band's spins are split.", "The ground state's gap with the coupling is from another run, whose band edges were sought in another way.", "Coordinates of k are in the reciprocal axes of the conventional cell.", "The remaining notes are on the crystal's structure and ground state.", "The ground state's band edges weren't searched for again with spin–orbit coupling, so its gap with that may be too wide. The ground state's two gaps alone don't show whether spin–orbit coupling has inverted the bands.", "Without spin–orbit coupling, the gap in r²SCAN+rVV10 of a compound of Pb, Bi or Po can be far wider than the real one, as it is in PbTe and Bi₂Te₃.", "With spin–orbit coupling a gap in r²SCAN+rVV10 is usually too narrow, unless the bands are inverted, so it needn't be nearer the real one than the gap without."], "caution": "Some of these results are doubtful; see the notes after them.", "values": {"r²SCAN_gap_without_the_coupling_eV": 0.39, "r²SCAN_gap_with_the_coupling_eV": 0.12, "valence_top_at": "near k = (0.19, 0, 1.16)", "conduction_bottom_at": "near k = (0, 0, 0.56)", "valence_spin_splitting_meV": 0, "valence_spin_splitting_coefficient_α_eV_Å": 0, "conduction_spin_splitting_meV": 0, "conduction_spin_splitting_coefficient_α_eV_Å": 0}, "measured": ["Measured on Bi(SbTe2)3 (alloy, R-3m): band gap 0.17 eV (FTIR absorption edge)."], "structure": {"cell": {"a": 8.628, "c": 31.106}, "sites": [["Bi", "6c", 0, 0, 0.3984], ["Sb", "18h", 0.1659, 0.8341, 0.9363], ["Te", "3a", 0, 0, 0], ["Te", "6c", 0, 0, 0.2162], ["Te", "9e", 0.5, 0, 0], ["Te", "18h", 0.1621, 0.8379, 0.1192]], "relaxed_in": "r²SCAN+rVV10", "starting_structure": "an ordered model of a disordered alloy, made by putting other elements into a structure from the Materials Project or the Crystallography Open Database and relaxing it with the learned potential PET-OMat"}, "ground_state": {"method": "r²SCAN+rVV10", "program": "dft", "energy_above_hull_meV_per_atom": 0, "magnetic_order": "none"}, "notes_on_the_results": {"notes": ["In so narrow a gap the coupling may have inverted the bands, which this calculation doesn't check.", "Without the coupling, the conduction edge at Γ has three levels within 157 meV. With it, the second pair of levels there lies 552 meV higher than the first, and the third 644 meV higher. The closest fit to one threefold level has a split-off energy of 583 meV. That doesn't count as a value, since the coupling may have carried them past the other edge.", "Without the coupling, the valence edge isn't a threefold level that lies clear of the other bands, so it gets no split-off energy."]}, "run_times": {"this_property": ["r²SCAN single point (20 atoms, 16 k-points): 11 s on 4 vCPUs (AMD EPYC).", "r²SCAN single point (20 atoms, 108 k-points): 8 s on 16 vCPUs (AMD EPYC).", "r²SCAN single point with band energies, 3 runs (20 atoms, 49 k-points): from 10 s (bands at 14 k-points) to 16 s (bands at 39 k-points) on 16 vCPUs (AMD EPYC), summing to 37 s.", "r²SCAN+SOC single point with band energies (20 atoms, 25 k-points, with a search for the band edges over many further k-points): 47 s on 16 vCPUs (AMD EPYC).", "Together these used 25 vCPU-minutes."]}}